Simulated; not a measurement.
{"formula": "Al2CrCl8", "space_group": "Pca2_1", "property": "Bader charges", "method": {"name": "r²SCAN+U+rVV10 (U = 1 eV on Cr), with Bader's analysis of the density", "program": "our DFT code", "known_error": "In our tests on over 100 crystals, our DFT code's and VASP's mean charges of an element differed by 0.01 e in the median, and by about 0.3 e at most, in perchlorates, where our DFT code's match a calculation with all the electrons."}, "notes": ["Sites are numbered by element in the order of the structure's list, and are given only where an element's atoms differ by 0.05 e or more.", "A Bader charge is not an oxidation state: in a salt it's usually smaller, and in an alloy it also counts how the atoms share the space.", "Our own script averages the atoms' charges, and gives any maximum of the density on a bond between two like atoms of a non-metal or metalloid to those atoms.", "The remaining notes are on the crystal's structure and ground state.", "In our tests on five chlorides and bromides, the gap in r²SCAN with a U was up to 1.5 eV too narrow.", "r²SCAN+U+rVV10 can choose the wrong magnetic order, or give one to a crystal that really has none."], "caution": "The crystal's structure or ground state is in some doubt; see the notes after the results.", "structure": {"cell": {"a": 14.808, "b": 5.983, "c": 12.67}, "sites": [["Al", "4a", 0.0099, 0.1192, 0], ["Al", "4a", 0.2388, 0.6255, 0.1822], ["Cr", "4a", 0.1257, 0.2528, 0.591], ["Cl", "4a", 0.0071, 0.4744, 0.0006], ["Cl", "4a", 0.0066, 0.0174, 0.66], ["Cl", "4a", 0.1233, 0.9892, 0.9227], ["Cl", "4a", 0.1166, 0.018, 0.436], ["Cl", "4a", 0.1253, 0.4982, 0.2602], ["Cl", "4a", 0.1346, 0.4879, 0.746], ["Cl", "4a", 0.2452, 0.4872, 0.5224], ["Cl", "4a", 0.2422, 0.9808, 0.182]], "relaxed_in": "r²SCAN+U+rVV10 (U = 1 eV on Cr)", "starting_structure": "a calculated one from the Materials Project"}, "values": {"mean_charges_e": {"Al": 2.46, "Cr": 1.39, "Cl": -0.79}, "charges_of_unlike_sites_e": {"Cl1": -0.82, "Cl2": -0.76, "Cl3": -0.81, "Cl4": -0.76, "Cl5": -0.81, "Cl6": -0.76, "Cl7": -0.76, "Cl8": -0.82}, "mean_basin_volumes_Å3": {"Al": 4.6, "Cr": 11.8, "Cl": 32.3}}, "ground_state": {"method": "r²SCAN+U+rVV10", "program": "our DFT code", "energy_above_hull_meV_per_atom": 21, "magnetic_order": "ferromagnetic", "kind_of_order_is_decided_in_this_method": false}, "notes_on_the_results": {"notes": ["The remaining notes are on the crystal's structure and ground state.", "An estimate puts this formula's other structure higher. It rests on a stored DFT result in our DFT code's r²SCAN+U, shifted by a fit to the scale of our DFT code's r²SCAN+U+rVV10. Only the shift depends on a structure that a learned potential relaxed.", "The magnetic order is undecided, since the lowest states are too close to rank with confidence."]}, "run_times": {"this_property": ["Our DFT code, r²SCAN+U+rVV10 single point with Bader charges (44 atoms, 48 k-points, spin-polarised): 3.0 min on 16 vCPUs (AMD EPYC)."]}}